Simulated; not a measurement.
{"formula": "Zr3Cu4Ge6", "space_group": "I4/mmm", "property": "relaxed structure and formation energy", "method": {"name": "r²SCAN", "program": "dft", "known_error": "On alloys and other crystals with few anions or none in our tests, it missed measured formation enthalpies by 0.05 eV per atom and volumes by 1.5% on average. Its competing phases and elements may have used any of our builds. Put on one zero, their energies agreed within 0.13 meV per atom in nine of ten, but about one magnetic run in fifty ended in another state."}, "notes": ["A learned potential took the relaxation's first steps, and DFT finished it. No distortion of lower symmetry was looked for, except any that an order of spins or orbitals brings, so the crystal may be unstable against one.", "The hull is built from a list of measured and predicted phases of these elements, in the same method. Most of those were relaxed by a learned potential and then loosely by DFT, which in a few left the potential's cell as it was.", "In our tests the cohesive energies of 22 transition metals missed by 0.4 eV per atom on average, and a compound carries its elements' errors in proportion.", "The states at the Fermi level are averaged over about 0.1 eV.", "A label such as Zr1 counts that element's sites, in the structure's order.", "The formation energy is relative to ω-Zr (lower in r²SCAN than its usual form), fcc Cu and diamond Ge.", "Our list of phases has no other structure of this formula, so none was compared."], "structure": {"cell": {"a": 3.793, "c": 28.989}, "sites": [["Zr", "2a", 0, 0, 0], ["Zr", "4e", 0, 0, 0.3254], ["Cu", "8g", 0, 0.5, 0.091], ["Ge", "4d", 0, 0.5, 0.25], ["Ge", "4e", 0, 0, 0.1461], ["Ge", "4e", 0, 0, 0.4584]], "relaxed_in": "r²SCAN", "before_relaxation": {"source": "a calculated one, made by putting other elements into a structure from the Materials Project or the Crystallography Open Database and relaxing it with the learned potential PET-OMat", "space_group": "I4/mmm", "cell": {"a": 3.825, "c": 29.057}, "sites": [["Zr", "2a", 0, 0, 0], ["Zr", "4e", 0, 0, 0.3251], ["Cu", "8g", 0, 0.5, 0.0912], ["Ge", "4d", 0, 0.5, 0.25], ["Ge", "4e", 0, 0, 0.1471], ["Ge", "4e", 0, 0, 0.4584]]}}, "values": {"formation_energy_eV_per_atom": -0.452, "energy_above_hull_meV_per_atom": 17, "cohesive_energy_eV_per_atom": 4.75, "band_gap_eV": 0.0, "states_at_fermi_level_per_eV_per_atom": 0.23, "unenhanced_sommerfeld_coefficient_mJ_per_K2_per_mol_of_atoms": 0.55, "density_g_per_cm3": 7.67, "volume_Å3_per_atom": 16.04, "magnetic_order": "none", "dimensions_of_bonding": 3, "is_polar": false, "nearest_neighbours_Å": {"Cu–Ge": 2.38, "Ge–Ge": 2.41, "Zr–Ge": 2.81}, "neighbours": {"Zr1": "8 Ge at 2.94 Å, 8 Cu at 3.25 Å and 4 Zr at 3.79 Å", "Zr2": "8 Ge (4 at 2.81 and 4 at 2.89 Å) and 4 Cu at 3.08 Å [distorted cuboctahedron]", "Cu": "4 Ge (2 at 2.38 and 2 at 2.48 Å), 4 Cu at 2.68 Å and 4 Zr (2 at 3.08 and 2 at 3.25 Å) [distorted cuboctahedron]", "Ge1": "4 Ge at 2.68 Å and 4 Zr at 2.89 Å", "Ge2": "4 Cu at 2.48 Å and 4 Zr at 2.81 Å", "Ge3": "4 Cu at 2.38 Å, 1 Ge at 2.41 Å and 4 Zr at 2.94 Å"}, "lowest_mixture_of_other_formulas": [{"formula": "ZrCuGe2", "space_group": "P4/nmm", "share_of_atoms": 0.923, "formation_energy_eV_per_atom": -0.508, "structure_is_from": "the Materials Project"}, {"formula": "Cu", "share_of_atoms": 0.077}], "energy_above_that_mixture_meV_per_atom": 17}, "notes_on_the_results": {"notes": ["The relaxed crystal is itself among the listed phases, one built by analogy.", "No lower state came from starting with parallel spins."]}, "run_times": {"relaxation_and_ground_state": ["The learned potential PET-MAD, first guess at the structure, which DFT may not use (13 atoms): 11 s on 4 vCPUs (Intel Xeon).", "r²SCAN single point, 5 runs (13 atoms): from 11 s (243 k-points, light settings) to 22 s (243 k-points, spin-polarised, light settings) on 4 vCPUs (AMD EPYC), summing to 84 s.", "r²SCAN relaxation (13 atoms, 200 k-points, 5 steps): 17 s on 16 vCPUs (Intel Xeon).", "r²SCAN single point with band energies (13 atoms, 256 k-points, bands at 119 k-points): 11 s on 16 vCPUs (AMD EPYC).", "Together these used 14 vCPU-minutes."]}}